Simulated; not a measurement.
{"formula": "Sb", "space_group": "R-3m", "property": "dilute substitutional solute", "of": {"solute": "Bi"}, "method": {"name": "r²SCAN+rVV10 supercell, relaxed in a fixed cell and corrected for its strain", "program": "dft", "known_error": "In pure non-magnetic metals, plain r²SCAN missed 22 measured heats of solution by 0.13 eV on average and up to 0.5, 32 changes of volume by 0.6 Å³ and up to 3.8, with transition metals' the worst, and 18 bindings with a vacancy by 0.07 eV and up to 0.2, and all three heats at saturation were 0.3 to 0.7 eV too high."}, "notes": ["One atom of Bi took the place of one of Sb in a supercell of 50 atoms that repeats every 11.3 Å, and the atoms were relaxed in the fixed cell.", "No site between the atoms was calculated. Each relaxation kept its starting symmetry, so a lower form with less would have been missed. Zero-point motion and the entropy of vibrations are left out.", "The values leave out spin–orbit coupling."], "structure": {"cell": {"a": 4.327, "c": 11.343}, "sites": [["Sb", "6c", 0, 0, 0.2332]], "relaxed_in": "r²SCAN+rVV10", "starting_structure": "a measured one from the Crystallography Open Database"}, "values": {"replaces": "Sb", "heat_of_solution_from_its_element_eV": 0.03, "heat_of_solution_at_saturation_eV": 0.06, "change_of_volume_Å3_per_solute_atom": 1.4}, "ground_state": {"method": "r²SCAN+rVV10", "program": "dft", "energy_above_hull_meV_per_atom": 0, "magnetic_order": "none"}, "notes_on_the_results": {"notes": ["Its heat of solution is 0.03 eV, counted from rhombohedral Bi (space group R-3m). At saturation the heat is 0.06 eV, with a chemical potential, counted from the element at 0 K, of −0.03 eV for Bi, in equilibrium with solid BiSb from the Materials Project. The higher that is, the less dissolves.", "Relaxing moves the nearest atoms: 6 Sb by 0.04 Å outwards on average. By the cell's stress and the host's bulk modulus, each atom of Bi would swell the crystal by 1.4 Å³, or 5% of a mean atom's volume. No moment was put on the solute."]}, "run_times": {"this_property": ["Choice of a supercell: 4 s on 16 vCPUs (Intel Xeon).", "r²SCAN+rVV10 single point, 3 runs (2 atoms, 3,125 k-points): 6 to 8 s each on 4 vCPUs (Intel Xeon), summing to 21 s.", "r²SCAN+rVV10 single point (50 atoms, 5×5×5 k-mesh): 95 s on 16 vCPUs (AMD EPYC).", "r²SCAN+rVV10 relaxation in a fixed cell, 2 runs (50 atoms, 3×3×3 k-mesh): 46 s (4 steps) and 63 s (6 steps) on 16 vCPUs (AMD EPYC).", "Together these used 57 vCPU-minutes.", "Its runs, timed or not, include those on the perfect crystal, but not any shared ones behind its elements' energies and its competing phases."]}}